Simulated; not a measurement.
{"formula": "YScHf2N4", "space_group": "Imma", "property": "band gap", "method": {"name": "HSE06, without phonons or spin–orbit coupling", "program": "dft", "known_error": "In our tests HSE06 closed several narrow gaps, of up to 0.3 eV, and an optical one of 0.75 eV. A zero can also be false where the real crystal has a lower symmetry."}, "notes": ["The calculation keeps the crystal's symmetry, so it could miss a gap that needs orbitals or charges to order, or atoms to pair."], "values": {"band_gap_eV": 0.0}, "structure": {"cell": {"a": 6.496, "b": 6.529, "c": 9.21}, "sites": [["Y", "4c", 0.25, 0.25, 0.25], ["Sc", "4a", 0, 0, 0], ["Hf", "4b", 0, 0, 0.5], ["Hf", "4d", 0.25, 0.25, 0.75], ["N", "8h", 0, 0.0155, 0.7472], ["N", "8i", 0.245, 0.25, 0.5075]], "relaxed_in": "r²SCAN", "starting_structure": "a calculated one from the Alexandria database"}, "ground_state": {"method": "r²SCAN", "program": "dft", "energy_above_hull_meV_per_atom": 26, "band_gap_eV": 0.0, "band_gap_with_spin_orbit_eV": 0.0, "magnetic_order": "none"}, "run_times": {"this_property": ["HSE06 single point with band energies (16 atoms, 75 k-points, bands at 11 k-points): 33 s on 16 vCPUs (AMD EPYC)."]}}